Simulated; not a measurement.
{"formula": "YB4", "space_group": "P4/mbm", "property": "electron–phonon coupling and superconductivity", "method": {"name": "Harmonic phonons and their coupling to the electrons by linear response in r²SCAN, without spin–orbit coupling, and then the isotropic Eliashberg equations, with an assumed μ* of 0.13, the conventional value (arXiv:cond-mat/9604124), which we take at the phonons' root mean square energy", "program": "dft", "known_error": "In our tests on 39 superconductors it gave 0.3 to 5.5 times the measured transition temperature, and typically 1.3 times, on 20 its λ was typically 1.5 times the value inferred from experiment, and a few metals that hardly superconduct, or don't, got transitions of up to 12 K."}, "notes": ["The mesh of phonons stands for a supercell 13 Å wide. The electrons' smearing of 0.4 eV, with which the phonons were calculated, can hide a weak charge-density wave. For the sums over the Fermi surface, the phonons and their coupling were interpolated onto a much denser mesh.", "A transition temperature of zero means that none was found down to 0.1 K."], "caution": "Some of these results are doubtful; see the notes after them.", "values": {"electron_phonon_coupling_lambda": 0.23, "lambda_by_the_element_that_moves": {"Y": 0.1, "B": 0.13}, "three_lowest_branches_share_of_lambda_percent": 10, "most_strongly_coupled_share_of_the_zone_that_gives_half_of_lambda_percent": 37, "superconducting_temperature_K": 0.0, "superconducting_temperature_at_other_mu_star_K": {"0.10": 0, "0.16": 0}, "superconducting_temperature_anisotropic_K": 0.0, "sommerfeld_coefficient_with_phonon_enhancement_mJ_per_K2_per_mol_of_formula_units": 1.4, "states_of_both_spins_at_fermi_level_per_eV_per_atom": 0.1, "plasma_energy_eV": 3.4, "root_mean_square_fermi_speed_1e6_m_per_s": 0.67, "coupling_weighted_logarithmic_mean_phonon_energy_meV": 38, "coupling_weighted_root_mean_square_phonon_energy_meV": 59, "lambda_times_mean_square_phonon_energy_meV2": 800, "phonon_energy_below_which_half_of_lambda_lies_meV": 42, "highest_phonon_energy_meV": 150}, "measured": ["Measured: Sommerfeld coefficient 0.29 mJ/(K²·mol of atoms) (tetragonal, single crystal, specific heat)."], "structure": {"cell": {"a": 7.103, "c": 4.018}, "sites": [["Y", "4g", 0.1819, 0.6819, 0], ["B", "4e", 0, 0, 0.2032], ["B", "4h", 0.4127, 0.9127, 0.5], ["B", "8j", 0.0385, 0.1757, 0.5]], "relaxed_in": "r²SCAN", "starting_structure": "a calculated one from the Materials Project"}, "ground_state": {"method": "r²SCAN", "program": "dft", "energy_above_hull_meV_per_atom": 0, "magnetic_order": "none"}, "notes_on_the_results": {"notes": ["With an eighth of the points on the mesh for the Fermi surface, λ comes out 5% lower. The density of states on the mesh for the Fermi surface is 5% above the converged one, so λ is probably about as much too high. The figure that is given for the states at the Fermi level is the converged one, and not the mesh's. The phonons' own mesh wasn't refined. At q = (0.5, 0, 0) and q = (0.5, 0, 0.5) in the reciprocal axes of the cell that is given, where a distortion would double the primitive cell, the phonons are merely interpolated, so an instability there could be missed."]}, "run_times": {"this_property": ["r²SCAN single point (20 atoms, 48 k-points): 7 s on 4 vCPUs (AMD EPYC).", "r²SCAN single point (20 atoms, 432 k-points): 8 s on 16 vCPUs (AMD EPYC).", "r²SCAN relaxation (20 atoms, 180 k-points, 3 steps): 8 s on 16 vCPUs (AMD EPYC).", "r²SCAN DFPT electron–phonon coupling with its ground state, Boltzmann resistivity and Eliashberg equations (20 atoms, 216 k-points, 8-point q-mesh, 4,096-point fine k- and q-mesh): 96 min on 60 vCPUs (Intel Xeon).", "Together these used 96 vCPU-hours."]}}